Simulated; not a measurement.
{"formula": "TaMo4S10", "space_group": "P1", "property": "orbital make-up of the electronic states", "method": {"name": "r²SCAN+rVV10, with Löwdin's projections of the states", "program": "our DFT code", "known_error": "In our tests on 61 crystals, our DFT code and VASP agreed within 0.05 eV on a centre and 1 point on a share nine times in ten, but another choice of orbitals often changes a share by 10 to 60% of itself, and typically moves a centre by 0.1 eV, or by 0.3 for an early metal's d and 0.7 for a metal's p."}, "notes": ["Our DFT code projects the states on free atoms' orbitals, made orthogonal by Löwdin's method, and our own script averages over energy, so counts and shares are approximate.", "A shell's centre is the mean energy of the middle 80% of its filled states, over all its element's atoms, and its marks are the means around their 10% and 90% points. Its count includes its share of the bonds, so a formally empty shell has one too.", "Energies are from the Fermi level, and states are counted down to −17 eV. A shell may have gaps between its marks, so its centre is a mean and needn't be a level. Weight in a distant band can pull a mark far out, and the centre too.", "Densities of states are of both spins, and are converged to about 5%, except beside narrow peaks and in dips. Those at the Fermi level are averaged over about 0.1 eV, so beside a steep edge they take in its tail.", "The rest of the states lies in shells that aren't named, such as most elements' outer s, or in no orbital, as between the atoms. Most metals' empty p shells aren't projected on, so their neighbours' counts and shares take in part of that weight.", "These states are calculated without spin–orbit coupling, which would split Ta 5d."], "values": {"filled_shells": {"Ta 5d": {"electrons_per_atom": 3.9, "centre_eV": null, "lower_mark_eV": null, "upper_mark_eV": -0.4}, "Mo 4d": {"electrons_per_atom": 5.1, "centre_eV": -3.09, "lower_mark_eV": null, "upper_mark_eV": -0.5}, "S 3p": {"electrons_per_atom": 4.3, "centre_eV": -3.33, "lower_mark_eV": -5.6, "upper_mark_eV": -1.2}}, "states_at_the_fermi_level_per_eV_per_atom": 0.23, "mean_states_per_eV_per_atom_in_ranges_from_the_fermi_level": {"−1.5 to 0 eV": 0.58, "−0.3 to 0 eV": 0.32, "0 to 0.3 eV": 0.14, "0 to 1.5 eV": 0.045}, "shares_at_the_fermi_level_percent": {"Mo 4d": 54, "S 3p": 28, "Ta 5d": 14, "the rest": 4}, "states_at_the_fermi_level_per_eV_per_atom_of_its_element": {"Ta 5d": 0.48, "Mo 4d": 0.47, "S 3p": 0.096}}, "structure": {"cell": {"a": 5.572, "b": 6.331, "c": 8.512, "alpha": 73.29, "beta": 70.9, "gamma": 81.59}, "sites": [["Ta", "1a", 0, 0, 0], ["Mo", "1a", 0.205, 0.9998, 0.5972], ["Mo", "1a", 0.4001, 0, 0.2022], ["Mo", "1a", 0.602, 0.9999, 0.7978], ["Mo", "1a", 0.8022, 0.9999, 0.4028], ["S", "1a", 0.0513, 0.2552, 0.1527], ["S", "1a", 0.0853, 0.7444, 0.2548], ["S", "1a", 0.2549, 0.2552, 0.7453], ["S", "1a", 0.2887, 0.7444, 0.8472], ["S", "1a", 0.454, 0.2531, 0.3489], ["S", "1a", 0.4879, 0.7464, 0.4499], ["S", "1a", 0.6456, 0.255, 0.949], ["S", "1a", 0.6792, 0.7444, 0.051], ["S", "1a", 0.8534, 0.253, 0.5501], ["S", "1a", 0.887, 0.7463, 0.6513]], "relaxed_in": "r²SCAN+rVV10", "starting_structure": "a calculated one from the Materials Project"}, "ground_state": {"method": "r²SCAN+rVV10", "program": "our DFT code", "energy_above_hull_meV_per_atom": 1, "magnetic_order": "none"}, "notes_on_the_results": {"notes": ["Part of Ta 5d lies far down, among the s bands, which pull its lower mark down to −9.9 eV, and can pull its centre too, which comes out at −3.27 eV, so neither is given as a value.", "Part of Mo 4d lies far down, among the s bands, which pull its lower mark down to −8.3 eV, so that isn't given as a value.", "Within 1.5 eV of the Fermi level the density of states, per eV and atom and averaged over about 0.1 eV, is highest (0.89) at −0.80 eV. It stays above half of that from −1.03 to −0.28 eV. Unaveraged, it is under 0.002, as in a gap or a very light band, from about +0.88 to +1.58 eV.", "The remaining notes are on the crystal's structure and ground state.", "The ground state's Fermi level lies about 0.9 eV below a gap of about 0.7 eV, with 1 hole between them for every 15 atoms."]}, "run_times": {"this_property": ["Our DFT code, r²SCAN+rVV10 single point with density of states (15 atoms, 210 k-points, 1,287-point k-mesh for the density of states): 2.8 min on 16 vCPUs (AMD EPYC)."]}}